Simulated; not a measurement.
{"formula": "Ba(VO)2(PO4)2", "space_group": "P2_1/c", "property": "electric field gradients and quadrupole couplings", "method": {"name": "r²SCAN+U (U = 1 eV on V)", "program": "dft", "known_error": "In our tests on 74 crystals, none a known magnet or with a U, 83 quadrupole couplings lay typically 10% from the measured ones, but small ones can be far off, and in four salts with nearly degenerate d orbitals Fe's Mössbauer splittings were mostly 1.6 to 3 times too large."}, "notes": ["The gradients are for atoms at rest. Vzz is the tensor's principal value of largest size. A coupling is the size of eQVzz/h, for the isotope's tabulated quadrupole moment Q (Stone, IAEA, INDC(NDS)-0833, 2021). A site's number counts its element's sites in the structure's order.", "The gradients are those of the magnetic state, whose order, uneven filling of the orbitals or slight distortion can give a site a gradient or an asymmetry that the structure's symmetry forbids. Where it makes a site's atoms differ, the largest is given. An NQR line leaves out the hyperfine field of that order, which would split it.", "The remaining notes are on the crystal's structure and ground state.", "r²SCAN+U can choose the wrong magnetic order, or give one to a crystal that really has none.", "A U can give moments to a compound with one d electron that really has none, as it does the metal SrVO₃, and VO₂, whose ions really pair."], "caution": "Some of these results are doubtful; see the notes after them.", "structure": {"cell": {"a": 5.238, "b": 9.218, "c": 16.266, "beta": 92.77}, "sites": [["Ba", "4e", -0.0026, 0.2037, 0.1825], ["V", "4e", 0.1224, 0.684, 0.5639], ["V", "4e", 0.4567, 0.048, 0.3419], ["P", "4e", 0.3805, 0.094, 0.8299], ["P", "4e", 0.3885, 0.2031, 0.5255], ["O", "4e", 0.1368, 0.0713, 0.8779], ["O", "4e", 0.1511, 0.1958, 0.0248], ["O", "4e", 0.1698, 0.6708, 0.117], ["O", "4e", 0.1952, 0.5223, 0.8027], ["O", "4e", 0.347, 0.5152, 0.2585], ["O", "4e", 0.3553, 0.7141, 0.4728], ["O", "4e", 0.3614, 0.1042, 0.4512], ["O", "4e", 0.3739, 0.5569, 0.6195], ["O", "4e", 0.3746, 0.1239, 0.6091], ["O", "4e", 0.3907, 0.2506, 0.2958]], "relaxed_in": "r²SCAN+U (U = 1 eV on V)", "starting_structure": "a measured one from the Crystallography Open Database"}, "values": {"sites": {"Ba": {"Vzz_1e21_V_per_m2": -9.23, "asymmetry": 0.91, "isotope": "137Ba", "quadrupole_coupling_size_MHz": 52.6, "highest_NQR_line_MHz": 29.8}, "V1": {"Vzz_1e21_V_per_m2": 10.0, "asymmetry": 0.14, "Vzz_axis": "towards a neighbouring O", "isotope": "51V", "quadrupole_coupling_size_MHz": 12.6, "highest_NQR_line_MHz": 2.69}, "V2": {"Vzz_1e21_V_per_m2": 6.49, "asymmetry": 0.38, "Vzz_axis": "towards a neighbouring O", "isotope": "51V", "quadrupole_coupling_size_MHz": 8.16, "highest_NQR_line_MHz": 1.72}, "P1": {"Vzz_1e21_V_per_m2": -0.88, "asymmetry": 0.74}, "P2": {"Vzz_1e21_V_per_m2": 1.02, "asymmetry": 0.39}, "O1": {"Vzz_1e21_V_per_m2": 9.8, "asymmetry": 0.41, "isotope": "17O", "quadrupole_coupling_size_MHz": 6.07, "highest_NQR_line_MHz": 1.76}, "O2": {"Vzz_1e21_V_per_m2": 9.46, "asymmetry": 0.48, "isotope": "17O", "quadrupole_coupling_size_MHz": 5.85, "highest_NQR_line_MHz": 1.69}, "O3": {"Vzz_1e21_V_per_m2": -0.8, "asymmetry": 0.97, "isotope": "17O", "quadrupole_coupling_size_MHz": 0.498, "highest_NQR_line_MHz": 0.132}, "O4": {"Vzz_1e21_V_per_m2": -1.24, "asymmetry": 0.75, "isotope": "17O", "quadrupole_coupling_size_MHz": 0.766, "highest_NQR_line_MHz": 0.211}, "O5": {"Vzz_1e21_V_per_m2": 9.29, "asymmetry": 0.34, "isotope": "17O", "quadrupole_coupling_size_MHz": 5.75, "highest_NQR_line_MHz": 1.69}, "O6": {"Vzz_1e21_V_per_m2": 9.44, "asymmetry": 0.39, "isotope": "17O", "quadrupole_coupling_size_MHz": 5.84, "highest_NQR_line_MHz": 1.7}, "O7": {"Vzz_1e21_V_per_m2": 10.2, "asymmetry": 0.22, "isotope": "17O", "quadrupole_coupling_size_MHz": 6.29, "highest_NQR_line_MHz": 1.87}, "O8": {"Vzz_1e21_V_per_m2": 9.44, "asymmetry": 0.46, "isotope": "17O", "quadrupole_coupling_size_MHz": 5.84, "highest_NQR_line_MHz": 1.69}, "O9": {"Vzz_1e21_V_per_m2": 9.22, "asymmetry": 0.27, "isotope": "17O", "quadrupole_coupling_size_MHz": 5.7, "highest_NQR_line_MHz": 1.69}, "O10": {"Vzz_1e21_V_per_m2": 9.14, "asymmetry": 0.31, "isotope": "17O", "quadrupole_coupling_size_MHz": 5.66, "highest_NQR_line_MHz": 1.67}}}, "ground_state": {"method": "r²SCAN+U", "program": "dft", "energy_above_hull_meV_per_atom": 6, "magnetic_order": "antiferromagnetic"}, "notes_on_the_results": {"notes": ["By Löwdin's projections, V1's d orbitals hold 3.20 electrons, and dxy + dx²−y² − (dxz + dyz)/2 − dz² is +0.34, with z along the axis of Vzz; V2's d orbitals hold 3.18 electrons, and dxy + dx²−y² − (dxz + dyz)/2 − dz² is +0.33, with z along the axis of Vzz. These counts move charge from anions to cations, so they compare only between sites with like neighbours, and to about 0.03 electron. A positive imbalance makes Vzz more positive, but uneven p orbitals, which aren't counted, often outweigh it.", "Where the asymmetry is near 1, Vzz's sign and axis say little.", "The remaining notes are on the crystal's structure and ground state.", "The electrons with a U may settle in several states, and this is the lowest that a search found in this cell."]}, "run_times": {"this_property": ["r²SCAN+U single point with electric field gradients (120 atoms, 24 k-points, spin-polarised): 3.3 min on 16 vCPUs (AMD EPYC).", "r²SCAN+U single point (120 atoms, 24 k-points, spin-polarised): 2.7 min on 32 vCPUs (AMD EPYC).", "Together these used 2.3 vCPU-hours."]}}